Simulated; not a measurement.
{"formula": "Bi2OSe2", "space_group": "Cmc2_1", "property": "relaxed structure and formation energy", "method": {"name": "r²SCAN+rVV10", "program": "dft", "known_error": "On compounds with a large volume per atom in our tests, it missed measured formation enthalpies by 0.06 eV per atom and volumes by 1.7% on average. Its competing phases and elements may have used one too. Put on one zero, their energies agreed within 0.13 meV per atom in nine of ten, but about one magnetic run in fifty ended in another state."}, "notes": ["A learned potential took the relaxation's first steps, and DFT finished it. No distortion of lower symmetry was looked for, except any that an order of spins or orbitals brings, so the crystal may be unstable against one.", "The values with spin–orbit coupling rest on a further run, with no atom moved. All the others leave it out. In our tests on four compounds of Pb, formation energies lay 0.12 eV per atom below measured enthalpies on average without the coupling, and 0.03 below with it.", "The hull is built from a list of measured and predicted phases of these elements, in the same method. Most of those were relaxed by a learned potential and then loosely by DFT, which in a few left the potential's cell as it was.", "Without spin–orbit coupling, which lowers free atoms of Tl, Pb, Bi and Po, the cohesive energy is too high.", "A label such as Bi1 counts that element's sites, in the structure's order.", "The formation energy is relative to rhombohedral Bi, O₂ molecules and trigonal Se.", "Without spin–orbit coupling, the gap in r²SCAN+rVV10 of a compound of Pb, Bi or Po can be far wider than the real one, as it is in PbTe and Bi₂Te₃.", "With spin–orbit coupling a gap in r²SCAN+rVV10 is usually too narrow, so it needn't be nearer the real one than the gap without."], "values": {"formation_energy_eV_per_atom": -0.707, "energy_above_hull_meV_per_atom": 70, "cohesive_energy_eV_per_atom": 3.38, "band_gap_eV": 1.32, "gap_is_direct": false, "least_direct_gap_eV": 1.41, "density_g_per_cm3": 8.03, "volume_Å3_per_atom": 24.48, "magnetic_order": "none", "formation_energy_with_spin_orbit_eV_per_atom": -0.574, "band_gap_with_spin_orbit_eV": 0.58, "least_direct_gap_with_spin_orbit_eV": 0.87, "dimensions_of_bonding": 3, "is_polar": true, "nearest_neighbours_Å": {"Bi–O": 2.19, "Bi–Se": 2.81}, "neighbours": {"Bi1": "1 O at 2.19 Å and 6 Se (2 at 2.81, 2 at 3.07 and 2 at 3.49 Å) [1 more O at 3.08 Å]", "Bi2": "2 O at 2.34 Å (117° apart) and 4 Se (1 at 2.87, 1 at 2.91 and 2 at 3.02 Å)", "O": "3 Bi (1 at 2.19 and 2 at 2.34 Å)", "Se1": "5 Bi (1 at 2.87, 2 at 3.02 and 2 at 3.07 Å)", "Se2": "5 Bi (2 at 2.81, 1 at 2.91 and 2 at 3.49 Å)"}, "shortest_distances_of_other_pairs_Å": {"Bi–Bi": 3.78}, "lowest_mixture_of_other_formulas": [{"formula": "Bi2Se3", "space_group": "R-3m", "share_of_atoms": 0.5, "formation_energy_eV_per_atom": -0.439, "structure_is_from": "the Materials Project"}, {"formula": "Bi2O2Se", "space_group": "I4/mmm", "share_of_atoms": 0.5, "formation_energy_eV_per_atom": -1.115, "structure_is_from": "the Materials Project"}], "energy_above_that_mixture_meV_per_atom": 70}, "structure": {"cell": {"a": 3.993, "b": 15.716, "c": 7.801}, "sites": [["Bi", "4a", 0, 0.0568, 0], ["Bi", "4a", 0, 0.3316, 0.1551], ["O", "4a", 0, 0.1012, 0.7345], ["Se", "4a", 0, 0.2946, 0.5158], ["Se", "4a", 0, 0.4493, 0.8673]], "relaxed_in": "r²SCAN+rVV10", "before_relaxation": {"source": "a calculated one from the Alexandria database", "space_group": "Cmc2_1", "cell": {"a": 4.033, "b": 15.889, "c": 7.928}, "sites": [["Bi", "4a", 0, 0.0561, 0], ["Bi", "4a", 0, 0.3309, 0.1568], ["O", "4a", 0, 0.1007, 0.7335], ["Se", "4a", 0, 0.2953, 0.5157], ["Se", "4a", 0, 0.4484, 0.8695]]}}, "notes_on_the_results": {"notes": ["Through its 1 O and 6 Se, Bi1 shares faces with 2 Bi, edges with 5 Bi, and corners with 10 Bi. Through its 2 O and 4 Se, Bi2 shares edges with 5 Bi, and corners with 10 Bi (Bi–Se–Bi 96 to 161°).", "Another structure of this formula, one from the Materials Project in space group P4/nmm, lies 37 meV per atom below the crystal. That structure has a formation energy of −0.745 eV per atom and 23.9 Å³ per atom, and is listed with 10 atoms in its primitive cell. On its own mesh of k-points, that structure's gap is 1.0 eV in r²SCAN+rVV10.", "No moments survive from a start with parallel spins.", "The band gap is indirect, from a point near k = (0.35, 1, 0) to a point near k = (0, 0.63, 0). The least direct gap lies at a point near k = (0.37, 1, 0). Here k is in the reciprocal axes of the conventional cell."]}, "run_times": {"relaxation_and_ground_state": ["The learned potential PET-MAD, first guess at the structure, which DFT may not use (10 atoms): 10 s on 4 vCPUs (Intel Xeon).", "r²SCAN+rVV10 single point, 3 runs (10 atoms): from 12 s (24 k-points) to 26 s (40 k-points, spin-polarised) on 4 vCPUs (AMD EPYC), summing to 62 s.", "r²SCAN+rVV10 relaxation (10 atoms, 40 k-points, 10 steps): 42 s on 4 vCPUs (AMD EPYC).", "r²SCAN+rVV10 single point with band energies (10 atoms, 40 k-points, bands at 88 k-points): 9 s on 16 vCPUs (AMD EPYC).", "r²SCAN+rVV10 single point with band energies (10 atoms, 40 k-points, bands at 16 k-points): 17 s on 4 vCPUs (AMD EPYC).", "r²SCAN+rVV10+SOC single point with band energies, 2 runs (10 atoms, 24 k-points): 13 s (bands at 12 k-points) and 22 s (with a search for the band edges over many further k-points) on 16 vCPUs (AMD EPYC).", "Together these used 20 vCPU-minutes."]}}